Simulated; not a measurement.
{"material": "Cmmm Ta₅B₆(111) on P6₃/mmc NbSe₂(0001)", "family": "joints between two conductors", "design": {"substrate": "NbSe2", "film": "Ta5B6", "fit": 1}, "method": "One abrupt interface between two stoichiometric slabs in vacuum, at 0 K, with the film strained to the substrate. Indices are on the axes of each space group's standard setting. Each crystal was relaxed beforehand in r²SCAN+rVV10 in VASP. The learned potential PET-MAD ranked its faces and endings, and with D3 chose the arrangement, and but for magnetic metals and some other magnets set the film's thinning and inner displacements and each slab's far face, which DFT holds as they are. r²SCAN+rVV10 in our DFT code (PAW, 480 eV, dipole correction) relaxed up to 6 Å on each side of the interface, and the same atoms of each slab alone, for up to three pairs of endings. The values are those of the pair with the highest work of separation less the cost of its two cuts, which is the potential's less what the bare slabs gain in DFT.", "check_against_measurements": {"summary": "The works were compared with published values for 30 pairs. The 6 pairs of solid elements, whose values rest on estimated surface energies, were 0.27 J/m² off (root mean square), but the 24 of a metal on a carbide, nitride or boride, mostly measured as liquid drops and then raised by 28% (the median by which the solid metals' calculated surface energies exceed their liquids' measured surface tensions), were 1.3 J/m² too high on average, and their differences hardly beat predicting none (1.15 against 1.26 J/m²). The work functions of 41 faces, nearly all of elements, were 0.31 eV off, and 0.11 eV too low on average. Works between other compounds, and the distance, are unchecked. About a fifth of the library was added after this comparison: most of its magnets, ordered alloys and semimetals, every crystal of over 24 atoms, and those with Pr, Nd or a noble gas.", "properties": {"work of separation": {"bar": "missed, with an error in a change of 1.18 J/m², against a bar of 0.45 and 1.44 for predicting no change", "least_change_taken_as_resolved": "1.45 J/m²"}, "contact potential": {"bar": "missed, with an error in a change of 0.41 eV, against a bar of 0.30 and 0.82 for predicting no change", "least_change_taken_as_resolved": "0.45 eV"}}}, "warnings": ["Nothing tests how far the two crystals would react in time, or whether this interface could be grown. Other faces, endings or oxygen contents can give very different values."], "substrate": {"formula": "NbSe2", "space_group": "P6_3/mmc", "lattice_lengths_A": [3.467, 3.467, 12.687], "face": "(0001)", "cells_in_the_ending": 1, "outer_planes_before_relaxing": "Se, Nb at 1.7 Å", "on_the_relaxed_bare_face": "each element's outermost atom lies at a depth of 0.0 Å for Se and 1.7 Å for Nb", "bare_work_function_eV": 5.79}, "film": {"formula": "Ta5B6", "space_group": "Cmmm", "lattice_lengths_A": [3.14, 22.601, 3.281], "face": "(111)", "cells_in_the_ending": 1, "outer_planes_before_relaxing": "Ta₂B, B at 0.3 Å, Ta₂B at 0.8 Å, B at 1.0 Å", "on_the_relaxed_bare_face": "each element's outermost atom lies at a depth of 0.0 Å for B and 0.1 Å for Ta", "note": "The lattice lengths are the unstrained crystal's, and the bare levels the strained film's.", "bare_work_function_eV": 4.45}, "fit": "2 cells of Ta₅B₆(111) on 10 of NbSe₂(0001), with [10-1] along [5-4-10], in 104.1 Å² and 192 atoms; the film is strained by +2.5% and −1.6% in the plane and +0.1% along its normal", "values": {"work_of_separation_J_per_m2": 1.57, "shortest_distance_across_A": 2.09, "contact_potential_eV": -1.33}, "standard_errors": {}, "definitions": {"work_of_separation_J_per_m2": "The energy to part the interface into two relaxed slabs, with the film still strained.", "shortest_distance_across_A": "The shortest distance between an atom of the substrate and one of the film.", "contact_potential_eV": "The film's work function less the substrate's, on the bare faces that join."}, "search": ["the learned potential PET-MAD, with D3's dispersion, relaxed 48 placings of 3 pairs of endings, and has a work of separation of 1.88 J/m² for this one", "NbSe₂ ends, before relaxing and in one cell of its face, in Se, Nb at 1.7 Å", "Ta₅B₆ ends, before relaxing and in one cell of its face, in Ta₂B, B at 0.3 Å, Ta₂B at 0.8 Å, B at 1.0 Å"], "other_endings": ["in the same DFT with Ta₅B₆ ending in Ta₂B, B at 0.3 Å, TaB₂ at 0.9 Å, Ta₂B at 1.7 Å, which ranks 0.22 J/m² behind: contact potential −1.32 eV and work of separation 1.34 J/m², with a bare work function of 4.46 eV for Ta₅B₆ and B–Se nearest across (its joined cell's furthest atom, of Se, moved 0.37 Å)", "in the same DFT with Ta₅B₆ ending in TaB₂, Ta₂B at 0.8 Å, B at 1.0 Å, Ta₂B at 1.5 Å, which ranks 0.33 J/m² behind: contact potential −1.42 eV and work of separation 1.23 J/m², with a bare work function of 4.36 eV for Ta₅B₆ and B–Se nearest across (its joined cell's furthest atom, of Se, moved 0.34 Å)"], "bonding": "shortest distance across 2.09 Å (B–Se, the film's atom first); contacts within 1.17 times their covalent radii and 0.7 Å of both atoms' shortest: B–Se 1.0 per nm² at 2.09 Å, Ta–Se 10.6 per nm² at 2.48–3.23 Å", "structure": {"cell_A": [[-1.733, 9.006, 0.0], [-10.4, -6.004, 0.0], [0.0, 0.0, 38.4]], "symbols": "Se Nb Se Se Nb Se Se Nb Se Se Nb Se Se Nb Se Se Nb Se Se Nb Se Se Nb Se Se Nb Se Se Nb Se Se Nb Se Se Nb Se Se Nb Se Se Nb Se Se Nb Se Se Nb Se Se Nb Se Se Nb Se Se Nb Se Se Nb Se B Ta B B Ta Ta B B Ta Ta B B Ta B B Ta Ta B B Ta Ta B B Ta B B Ta Ta B B Ta Ta B B Ta B B Ta Ta B B Ta Ta B B Ta B B Ta Ta B B Ta Ta B B Ta B B Ta Ta B B Ta Ta B B Ta B B Ta Ta B B Ta Ta B B Ta B B Ta Ta B B Ta Ta B B Ta B B Ta Ta B B Ta Ta B B Ta B B Ta Ta B B Ta Ta B B Ta B B Ta Ta B B Ta Ta B B Ta B B Ta Ta B B Ta Ta B", "substrate_atoms": 60, "positions_from_the_learned_potential_A": [[-8.68, -1.0, 7.01], [-8.67, -3.0, 8.68], [-8.67, -1.0, 10.33], [-6.84, -2.0, 13.23], [-8.59, -2.97, 14.81], [-6.95, -2.04, 16.58], [-10.41, 2.0, 7.01], [-10.41, 0.0, 8.68], [-10.41, 2.01, 10.33], [-8.61, 1.0, 13.26], [-10.36, -0.01, 14.82], [-8.71, 0.91, 16.68], [-5.21, -1.0, 7.01], [-5.21, -3.0, 8.68], [-5.21, -1.0, 10.33], [-5.21, 7.0, 13.31], [-6.9, 6.01, 14.99], [-5.15, 7.01, 16.74], [-6.94, 2.0, 7.01], [-6.94, 0.0, 8.68], [-6.94, 2.01, 10.33], [-5.22, 1.0, 13.35], [-6.95, -0.06, 14.96], [-5.23, 0.95, 16.68], [-6.94, -4.0, 7.01], [-8.67, 3.0, 8.68], [-6.94, -4.0, 10.33], [-6.9, 3.98, 13.36], [-8.61, 2.95, 14.99], [-6.9, 4.03, 16.72], [-3.48, 2.0, 7.01], [-3.47, 0.0, 8.68], [-3.47, 2.01, 10.33], [-1.82, 1.03, 13.28], [-3.52, -0.03, 14.97], [-1.67, 0.93, 16.52], [-5.21, 5.0, 7.01], [-5.21, 3.0, 8.68], [-5.21, 5.01, 10.33], [-3.51, 3.95, 13.31], [-5.2, 2.99, 15.02], [-3.43, 3.98, 16.8], [-10.41, -4.0, 7.01], [-0.01, 0.0, 8.68], [-10.41, -4.0, 10.33], [-10.27, 3.99, 13.21], [-10.36, -5.95, 14.73], [-8.65, -4.97, 16.46], [-1.74, 5.0, 7.01], [-1.74, 3.0, 8.68], [-1.74, 5.01, 10.33], [-10.44, -2.04, 13.25], [-1.78, 3.02, 14.96], [-10.32, -2.0, 16.5], [-1.74, -1.0, 7.01], [-3.47, 6.01, 8.68], [-1.74, -1.0, 10.33], [-1.78, 6.96, 13.21], [-3.54, 5.93, 14.94], [-1.72, 7.04, 16.31], [-7.5, -3.81, 31.39], [-8.74, -1.76, 31.22], [-9.14, -4.16, 31.21], [-4.44, 2.84, 30.71], [-4.6, 0.46, 30.65], [-6.8, 2.28, 30.49], [-7.01, -0.13, 30.65], [-9.91, -5.47, 30.26], [-0.55, 2.65, 29.98], [-1.91, -0.04, 29.82], [-2.99, 2.07, 29.98], [-7.7, -1.4, 29.21], [-8.12, -3.87, 29.08], [-9.44, -1.79, 29.04], [-3.73, 0.75, 28.52], [-4.86, 2.85, 28.43], [-6.17, 0.16, 28.3], [-7.3, 2.25, 28.21], [-10.06, -3.07, 27.84], [-10.33, -5.48, 27.77], [-2.12, 2.34, 27.61], [-2.39, -0.07, 27.53], [-7.07, -3.53, 26.97], [-8.37, -1.47, 26.89], [-8.8, -3.91, 26.8], [-3.95, 3.15, 26.26], [-4.23, 0.74, 26.21], [-6.42, 2.54, 26.04], [-6.68, 0.13, 25.96], [-9.43, -5.17, 25.58], [-10.56, -3.07, 25.51], [-1.48, 0.22, 25.34], [-2.62, 2.31, 25.27], [-8.17, 3.37, 24.73], [-7.74, -3.57, 24.64], [-9.03, -1.5, 24.56], [-3.32, 1.06, 24.02], [-4.46, 3.15, 23.95], [-5.78, 0.45, 23.78], [-6.92, 2.54, 23.71], [-9.65, -2.77, 23.34], [-9.93, -5.18, 23.27], [-1.72, 2.64, 23.09], [-2.0, 0.23, 23.02], [-7.53, 1.28, 22.46], [-7.97, -1.17, 22.36], [-8.4, -3.61, 22.3], [-3.56, 3.44, 21.76], [-3.83, 1.03, 21.68], [-5.99, 2.85, 21.56], [-6.28, 0.42, 21.45], [-9.02, -4.89, 21.11], [-10.19, -2.8, 21.04], [-1.09, 0.54, 20.85], [-2.22, 2.63, 20.75], [-7.75, 3.67, 20.1], [-7.34, -3.28, 20.18], [-8.62, -1.23, 19.93], [-2.94, 1.32, 19.43], [-4.06, 3.42, 19.46], [-5.37, 0.77, 19.28], [-6.46, 2.8, 19.3], [-9.27, -2.57, 18.99], [-9.52, -4.92, 18.85], [-1.32, 2.92, 18.51], [-1.57, 0.5, 18.58], [-8.36, 0.7, 31.39], [-9.61, 2.74, 31.22], [-10.0, 0.34, 31.21], [-3.57, -1.66, 30.71], [-5.47, 4.96, 30.65], [-5.94, -2.23, 30.49], [-7.88, 4.37, 30.65], [-10.77, -0.97, 30.26], [-1.41, 7.15, 29.98], [-2.78, 4.46, 29.82], [-3.86, 6.57, 29.98], [-8.57, 3.1, 29.21], [-8.99, 0.64, 29.08], [-10.31, 2.71, 29.04], [-4.59, 5.25, 28.52], [-3.99, -1.66, 28.43], [-7.04, 4.67, 28.3], [-6.44, -2.25, 28.21], [-10.93, 1.43, 27.84], [-11.2, -0.97, 27.77], [-2.99, 6.85, 27.61], [-3.26, 4.44, 27.53], [-7.94, 0.97, 26.97], [-9.24, 3.03, 26.89], [-9.67, 0.59, 26.8], [-3.08, -1.35, 26.26], [-5.1, 5.25, 26.21], [-5.55, -1.96, 26.04], [-7.55, 4.63, 25.96], [-10.29, -0.67, 25.58], [-11.42, 1.43, 25.51], [-2.34, 4.73, 25.34], [-3.49, 6.82, 25.27], [-7.3, -1.13, 24.73], [-8.6, 0.93, 24.64], [-9.9, 3.0, 24.56], [-4.18, 5.56, 24.02], [-3.6, -1.36, 23.95], [-6.65, 4.96, 23.78], [-6.05, -1.96, 23.71], [-10.51, 1.73, 23.35], [-10.79, -0.68, 23.26], [-2.58, 7.15, 23.1], [-2.87, 4.73, 23.03], [-6.67, -3.22, 22.46], [-8.82, 3.34, 22.38], [-9.26, 0.88, 22.3], [-2.71, -1.07, 21.77], [-4.71, 5.52, 21.68], [-5.13, -1.66, 21.55], [-7.13, 4.93, 21.42], [-9.89, -0.4, 21.05], [-11.05, 1.7, 21.08], [-1.92, 5.03, 20.89], [-3.11, 7.12, 20.81], [-6.9, -0.82, 20.08], [-8.2, 1.23, 20.17], [-9.47, 3.26, 19.97], [-3.74, 5.84, 19.5], [-3.21, -1.14, 19.43], [-6.29, 5.24, 19.19], [-5.61, -1.66, 19.29], [-10.22, 2.0, 18.99], [-10.36, -0.39, 18.66], [-2.11, 7.41, 18.74], [-2.35, 5.1, 18.68]], "relaxed_positions_A": [[-8.68, -1.0, 7.01], [-8.67, -3.0, 8.68], [-8.67, -1.0, 10.33], [-6.85, -2.0, 13.24], [-8.61, -2.97, 14.82], [-6.95, -2.04, 16.56], [-10.41, 2.0, 7.01], [-10.41, 0.0, 8.68], [-10.41, 2.01, 10.33], [-8.62, 0.98, 13.25], [-10.34, -0.03, 14.86], [-8.68, 0.91, 16.7], [-5.21, -1.0, 7.01], [-5.21, -3.0, 8.68], [-5.21, -1.0, 10.33], [-5.18, 7.01, 13.33], [-6.9, 6.0, 14.97], [-5.16, 7.0, 16.73], [-6.94, 2.0, 7.01], [-6.94, 0.0, 8.68], [-6.94, 2.01, 10.33], [-5.2, 1.0, 13.35], [-6.97, -0.04, 14.95], [-5.23, 0.97, 16.67], [-6.94, -4.0, 7.01], [-8.67, 3.0, 8.68], [-6.94, -4.0, 10.33], [-6.9, 3.98, 13.36], [-8.61, 2.91, 14.98], [-6.91, 4.04, 16.7], [-3.48, 2.0, 7.01], [-3.47, 0.0, 8.68], [-3.47, 2.01, 10.33], [-1.76, 1.01, 13.33], [-3.49, -0.01, 14.99], [-1.65, 0.92, 16.57], [-5.21, 5.0, 7.01], [-5.21, 3.0, 8.68], [-5.21, 5.01, 10.33], [-3.48, 3.94, 13.34], [-5.2, 2.97, 15.01], [-3.46, 3.96, 16.79], [-10.41, -4.0, 7.01], [-0.01, 0.0, 8.68], [-10.41, -4.0, 10.33], [-10.27, 3.98, 13.23], [-10.31, -5.96, 14.8], [-8.6, -4.95, 16.48], [-1.74, 5.0, 7.01], [-1.74, 3.0, 8.68], [-1.74, 5.01, 10.33], [-10.43, -2.03, 13.24], [-1.74, 3.01, 14.99], [-10.31, -2.02, 16.55], [-1.74, -1.0, 7.01], [-3.47, 6.01, 8.68], [-1.74, -1.0, 10.33], [-1.75, 6.96, 13.24], [-3.51, 5.93, 14.95], [-1.72, 7.03, 16.35], [-7.5, -3.82, 31.43], [-8.75, -1.77, 31.26], [-9.14, -4.17, 31.26], [-4.44, 2.83, 30.76], [-4.6, 0.44, 30.7], [-6.81, 2.26, 30.54], [-7.02, -0.15, 30.69], [-9.91, -5.48, 30.3], [-0.55, 2.64, 30.03], [-1.92, -0.06, 29.86], [-3.0, 2.06, 30.02], [-7.7, -1.42, 29.25], [-8.13, -3.88, 29.13], [-9.45, -1.8, 29.08], [-3.73, 0.74, 28.56], [-4.86, 2.83, 28.47], [-6.18, 0.15, 28.34], [-7.31, 2.24, 28.26], [-10.07, -3.08, 27.88], [-10.34, -5.49, 27.82], [-2.13, 2.33, 27.65], [-2.4, -0.08, 27.57], [-7.07, -3.54, 27.01], [-8.37, -1.48, 26.94], [-8.81, -3.93, 26.84], [-3.95, 3.14, 26.31], [-4.24, 0.73, 26.25], [-6.42, 2.53, 26.08], [-6.69, 0.12, 26.01], [-9.43, -5.18, 25.63], [-10.56, -3.09, 25.55], [-1.48, 0.21, 25.38], [-2.63, 2.3, 25.31], [-8.18, 3.36, 24.78], [-7.74, -3.58, 24.69], [-9.04, -1.52, 24.6], [-3.32, 1.05, 24.06], [-4.47, 3.13, 23.99], [-5.8, 0.45, 23.83], [-6.92, 2.54, 23.75], [-9.66, -2.79, 23.37], [-9.94, -5.19, 23.32], [-1.72, 2.64, 23.13], [-2.0, 0.23, 23.06], [-7.54, 1.27, 22.49], [-7.98, -1.16, 22.4], [-8.41, -3.62, 22.32], [-3.56, 3.43, 21.79], [-3.83, 1.03, 21.72], [-6.0, 2.87, 21.58], [-6.28, 0.44, 21.49], [-9.04, -4.9, 21.14], [-10.21, -2.79, 21.06], [-1.12, 0.54, 20.88], [-2.23, 2.64, 20.79], [-7.77, 3.69, 20.13], [-7.35, -3.27, 20.19], [-8.64, -1.21, 19.97], [-2.99, 1.29, 19.43], [-4.07, 3.41, 19.5], [-5.4, 0.76, 19.28], [-6.47, 2.8, 19.32], [-9.27, -2.57, 19.01], [-9.53, -4.92, 18.85], [-1.37, 2.94, 18.54], [-1.63, 0.47, 18.62], [-8.37, 0.69, 31.43], [-9.61, 2.73, 31.26], [-10.01, 0.33, 31.26], [-3.58, -1.67, 30.76], [-5.47, 4.95, 30.7], [-5.94, -2.24, 30.54], [-7.88, 4.36, 30.69], [-10.78, -0.98, 30.3], [-1.42, 7.14, 30.03], [-2.78, 4.45, 29.86], [-3.87, 6.56, 30.02], [-8.57, 3.09, 29.25], [-8.99, 0.63, 29.13], [-10.31, 2.7, 29.08], [-4.6, 5.24, 28.56], [-4.0, -1.67, 28.47], [-7.04, 4.65, 28.34], [-6.44, -2.26, 28.26], [-10.94, 1.42, 27.88], [-11.21, -0.99, 27.82], [-2.99, 6.83, 27.65], [-3.26, 4.43, 27.57], [-7.94, 0.96, 27.01], [-9.24, 3.02, 26.94], [-9.67, 0.58, 26.84], [-3.09, -1.36, 26.31], [-5.1, 5.24, 26.25], [-5.56, -1.97, 26.08], [-7.55, 4.62, 26.01], [-10.3, -0.68, 25.63], [-11.43, 1.42, 25.55], [-2.35, 4.71, 25.38], [-3.49, 6.8, 25.31], [-7.31, -1.14, 24.78], [-8.61, 0.92, 24.69], [-9.91, 2.99, 24.6], [-4.19, 5.55, 24.06], [-3.6, -1.37, 23.99], [-6.66, 4.96, 23.83], [-6.06, -1.97, 23.74], [-10.52, 1.71, 23.39], [-10.8, -0.69, 23.31], [-2.59, 7.15, 23.14], [-2.87, 4.74, 23.06], [-6.67, -3.23, 22.49], [-8.83, 3.35, 22.41], [-9.27, 0.87, 22.33], [-2.72, -1.08, 21.8], [-4.71, 5.52, 21.73], [-5.14, -1.64, 21.59], [-7.13, 4.95, 21.45], [-9.91, -0.4, 21.09], [-11.06, 1.69, 21.11], [-1.94, 5.03, 20.91], [-3.12, 7.12, 20.85], [-6.91, -0.8, 20.11], [-8.2, 1.24, 20.2], [-9.5, 3.29, 20.0], [-3.78, 5.83, 19.52], [-3.23, -1.14, 19.48], [-6.3, 5.22, 19.17], [-5.62, -1.66, 19.33], [-10.24, 2.0, 19.02], [-10.36, -0.35, 18.65], [-2.14, 7.41, 18.77], [-2.37, 5.11, 18.72]], "largest_force_eV_per_A": 0.024}, "run_times": ["structure search with the learned potential PET-MAD and D3 (192 atoms): 422 s on 16 vCPUs (Intel Xeon).", "r²SCAN+rVV10 relaxation of a slab in our DFT code, 7 runs (60 to 192 atoms): 35 to 1,509 s each on 16 vCPUs (Intel Xeon).", "r²SCAN+rVV10 single point of a slab in our DFT code, 3 runs (192 atoms): 249 to 287 s each on 60 vCPUs (Intel Xeon).", "r²SCAN+rVV10 single point of a slab in our DFT code, 4 runs (60 to 132 atoms): 53 to 179 s each on 16 vCPUs (Intel Xeon)."]}